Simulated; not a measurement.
{"formula": "GeSe2", "space_group": "I-42d", "property": "vacancy", "of": {"defect": "Ge vacancy", "charge": 0}, "method": {"name": "r²SCAN+rVV10 supercell, relaxed in a fixed cell", "program": "dft", "known_error": "In 25 pure metals the vacancy's energy was 0.3 eV from the measured one on average and up to 1.1 eV off, and five vacancies other than O's in compounds with a gap were 0.2 to 1.1 eV too low; no alloy or metallic compound was checked, and of magnetic compounds only two oxides, whose O vacancies were 0.3 and 0.9 eV too high."}, "notes": ["It is in a supercell of 60 atoms that repeats every 11.2 Å.", "In the compound the chemical potential of Ge is at most its element's, and wherever it is lower, the vacancy costs less by as much.", "Only the neutral defect was calculated, though in a crystal with a gap a charged one may cost less.", "The remaining notes are on the crystal's structure and ground state.", "The gap in r²SCAN+rVV10 is typically 20 to 30% too narrow, by our tests."], "caution": "Some of these results are doubtful; see the notes after them.", "values": {"formation_energy_with_its_atom_put_in_its_element_eV": 2.67, "element_as": "Ge (space group Fd-3m)", "change_of_net_moment_muB": 0.0}, "structure": {"cell": {"a": 5.796, "c": 9.631}, "sites": [["Ge", "4a", 0, 0, 0], ["Se", "8d", 0.2475, 0.25, 0.125]], "relaxed_in": "r²SCAN+rVV10", "starting_structure": "a calculated one from the Materials Project"}, "ground_state": {"method": "r²SCAN+rVV10", "program": "dft", "energy_above_hull_meV_per_atom": 0, "magnetic_order": "none"}, "notes_on_the_results": {"notes": ["With no atom moved, it would take 5.34 eV in a run without spin, and perhaps far less with spin.", "Relaxing moves the nearest atoms: 4 Se by 0.49 Å inwards on average. The distances that shorten by 0.4 Å or more, to under 3.6 Å, are 2 Se–Se from 4.08 to 2.40 Å and 6 Se–Se from 3.77 to 3.30 Å.", "The crystal's gap in r²SCAN+rVV10 is 1.80 eV, and the vacancy leaves no level deep in it, and no free electrons or holes.", "A learned potential (PET-OMat) gave DFT its first guess. It also pushed the atoms around this vacancy to look for other minima, and the lowest that it reached in that way led DFT to a higher form. From the undistorted crystal, DFT reached the same energy. Four further starting structures for DFT had a new bond or two between the vacancy's anions. Those gave no clearly lower form. Also relaxed: the same site from a pushed guess, 0.20 eV higher (its largest move is Se's 2.22 Å and its shortest new contact is Se–Se at 2.40 Å); the same site from a starting structure with bonded anions, 0.39 eV higher (its largest move is Se's 1.40 Å and its shortest new contact is Se–Se at 2.37 Å)."]}, "run_times": {"this_property": ["The learned potential PET-OMat, relaxations of a supercell with a vacancy (59 atoms, 1 defect position): 53 s on 16 vCPUs (AMD EPYC).", "r²SCAN+rVV10 relaxation in a fixed cell, 8 runs (5 k-points): from 56 s (59 atoms, 5 steps) to 2.0 min (59 atoms, 12 steps) on 16 vCPUs (AMD EPYC), summing to 11 min.", "r²SCAN+rVV10 single point, 16 runs (59 atoms): from 32 s (5 k-points) to 82 s (5 k-points, spin-polarised) on 16 vCPUs (AMD EPYC), summing to 17 min.", "r²SCAN+rVV10 single point, 2 runs (6 atoms): 7 s (50 k-points) and 12 s (120 k-points) on 4 vCPUs (AMD EPYC).", "Together these used 7.7 vCPU-hours.", "Its runs, timed or not, include those on the perfect crystal, but not any shared ones behind its element's energy."]}}